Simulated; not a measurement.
{"material": "NiP2", "space_group": "Pa-3 (205)", "method": "Plane-wave PAW DFT in our DFT code, on a perfect, fully ordered crystal, which may really be disordered, or stable only at another pressure or temperature. The main method, r²SCAN, relaxed it at 0 K within its space group, and searched its primitive cell for a lower electronic or magnetic state. Its Fermi surface is in r²SCAN, PBEsol, LAK (the meta-GGA of Lebeda, Aschebrock and Kümmel) and HSE06, all from that structure and any moments, with no further search. Spin–orbit coupling is left out unless it's named. The interpolated bands were cut into sheets at a row of energies, for a thermal mean at 295 K, and Chambers's formula was summed over the electrons' semiclassical orbits on them, without magnetic breakdown. Except in any section on phonons, the scattering isn't calculated. Every state is assumed to have either the same mean free path λ or the same relaxation time, whose size then cancels from the weak-field Hall coefficient.", "definitions": "The Hall tensor R is that of E = (R B) × J, and is negative for electrons. Its mean is a third of its trace. The Hall density is 1/|eR|, from that mean, and counts the carriers only for a single round pocket. ρλ is the resistivity times an equal path, and its mean is that of the mean conductivity. The Hall mobility is the size of the mean R over the mean resistivity, so in an anisotropic metal it mixes directions. It's left out where the anisotropy is extreme, or puts it above the mobility for every choice of axes. The ballistic conductance is per area of the named plane. x lies along a, y in the plane of a and b, and z at right angles to both.", "tests": "Our tests, as shares of a Hall tensor's largest component (or of 0.5e-10 m³/C, if that is more), for assumed scattering: in the main method, finer meshes and sheets moved about 4,000 metals' tensors at 0 K by a median 0.3%, about one in 100 by over 10%, and the worst by 56%. Our own sum over the triangles stands in for the orbits where the usual sheets failed, where ρλ differs over tenfold between directions, or where the tensors at 0 and 295 K lie very far apart. In PBEsol, VASP with BoltzTraP2 repeated 131 cells of up to 8 atoms within a median 2.5% for equal paths and 5% for equal times, though a tenth were over about 20% off, and the worst 73%. The finer settings moved the mean transverse magnetoresistance at 100 T nm by a median 0.3% of itself and up to 20%, where it's over 0.001%. HSE06's k-mesh is twice as coarse as the others', and neither it nor the phonons' meshes were tested.", "lab_check": "Our Hall coefficients missed their lab check, which was fixed beforehand for equal paths. In 15 nonmagnetic compounds at room temperature, two of them silicides and none an aluminide, the main method's differed from the measured ones by a median 59%, with one sign wrong, and 5 of 14 elements' signs were wrong too. For equal times the compounds' differed by 57%, with no sign wrong. With the phonons' own scattering they differed by 39%, with no sign wrong, in the 14 that gave a value. Most of the measurements are of films or were read off figures, and three doubtful ones were left out. Other studies of three of our worst misses, which we looked for only afterwards, differ from those used by up to tenfold and lie nearer to ours, so these figures may overstate our errors up to twofold.", "series": ["The Ni–P system: Hall coefficients"], "doubts": ["Some of these results are doubtful; see the notes after them."], "with_the_phonons'_scattering": "Its phonons weren't calculated, so its stability is unchecked too.", "Hall_coefficient_at_295_K_for_assumed_scattering_1e-10_m3_C": {"r²SCAN": {"equal_mean_free_paths": 236.0, "equal_relaxation_times": 426.0}, "PBEsol": {"equal_mean_free_paths": 65.9, "equal_relaxation_times": 139.0}}, "no_result": {"LAK": "It has a gap, or at least no Fermi surface that could be resolved at 0 K.", "HSE06": "It has a gap, or at least no Fermi surface that could be resolved at 0 K."}, "its_mean_for_equal_paths": {"sign": "All 2 methods with a value have it positive, though they share that assumption.", "range_across_methods_1e-10_m3_C": 170.0, "as_percent_of_their_mean_size": 110.0}, "from_that_mean": {"r²SCAN": {"sign": "as of holes", "Hall_density_1e22_per_cm3": 0.0264, "Hall_density_per_atom": 0.00355, "Hall_mobility_for_each_nm_of_path_cm2_V_s": 11.1}, "PBEsol": {"sign": "as of holes", "Hall_density_1e22_per_cm3": 0.0947, "Hall_density_per_atom": 0.0127, "Hall_mobility_for_each_nm_of_path_cm2_V_s": 7.54}}, "by_band_in_r²SCAN_for_equal_paths": {"about": "The bands near the Fermi level, upwards in energy, but for those with next to no part. Two that a screw axis sticks together on a face of the zone count as one.", "bands": [{"percent_of_the_conductivity": 65.1, "part_of_the_mean_Hall_coefficient_1e-10_m3_C": 339.0}, {"percent_of_the_conductivity": 26.3, "part_of_the_mean_Hall_coefficient_1e-10_m3_C": -73.4}, {"percent_of_the_conductivity": 8.6, "part_of_the_mean_Hall_coefficient_1e-10_m3_C": -29.8}]}, "magnetoresistance": {"about": "The rise of the resistivity in a field, in % and to no finer than 0.001, for equal paths. It depends only on the field times the path. A mean is over fields and currents along x, y and z. These values have no lab check.", "transverse_mean": {"r²SCAN": {"100 T nm": 4.5, "1000 T nm": 280.0}, "PBEsol": {"100 T nm": 2.6, "1000 T nm": 170.0}}, "longitudinal_mean": {"r²SCAN": {"100 T nm": 0.17, "1000 T nm": 1.1}, "PBEsol": {"100 T nm": 0.13, "1000 T nm": 1.3}}}, "Fermi_surface": {"r²SCAN": {"rho_lambda_1e-16_ohm_m2": 213.0, "mean_speed_1e5_m_s": 2.74, "ballistic_conductance_1e15_S_m2": {"(001)": 0.0351, "(110)": 0.0352, "(111)": 0.0352}}, "PBEsol": {"rho_lambda_1e-16_ohm_m2": 87.5, "mean_speed_1e5_m_s": 3.31, "ballistic_conductance_1e15_S_m2": {"(001)": 0.0862, "(110)": 0.0855, "(111)": 0.0853}}}, "at_0_K": {"Hall_coefficient_1e-10_m3_C": {"r²SCAN": {"equal_mean_free_paths": 338.0, "equal_relaxation_times": 863.0}, "PBEsol": {"equal_mean_free_paths": 65.8, "equal_relaxation_times": 167.0}, "LAK": "It has a gap, or at least no Fermi surface that could be resolved at 0 K.", "HSE06": "It has a gap, or at least no Fermi surface that could be resolved at 0 K."}, "largest_change_of_a_component_with_finer_meshes_and_sheets_in_r²SCAN": {"equal_mean_free_paths": {"1e-10_m3_C": 1.0, "percent_of_the_largest_component": 0.3}, "equal_relaxation_times": {"1e-10_m3_C": 2.5, "percent_of_the_largest_component": 0.3}}}, "copper_calculated_likewise": {"Hall_coefficient_at_295_K_1e-10_m3_C": {"with_the_phonons'_scattering": {"r²SCAN": -0.399, "PBEsol": -0.389, "RPBE": -0.477}, "equal_mean_free_paths": {"r²SCAN": -0.357, "PBEsol": -0.358, "LAK": -0.35, "HSE06": -0.375}, "equal_relaxation_times": {"r²SCAN": -0.452, "PBEsol": -0.453, "LAK": -0.444, "HSE06": -0.472}}, "transverse_magnetoresistance_at_100_T_nm_percent": {"r²SCAN": 0.027, "PBEsol": 0.027, "LAK": 0.027, "HSE06": 0.028}}, "structure_in_r²SCAN": {"conventional_cell": {"lengths_A": [5.4415, 5.4415, 5.4415], "angles_deg": [90.0, 90.0, 90.0]}, "primitive_vectors_A": [[5.4415, 0.0, 0.0], [0.0, 5.4415, 0.0], [0.0, 0.0, 5.4415]], "fractional_sites": [["Ni", 0.0, 0.0, 0.0], ["Ni", 0.5, 0.0, 0.5], ["Ni", 0.0, 0.5, 0.5], ["Ni", 0.5, 0.5, 0.0], ["P", 0.3844, 0.3844, 0.3844], ["P", 0.1156, 0.6156, 0.8844], ["P", 0.6156, 0.8844, 0.1156], ["P", 0.8844, 0.1156, 0.6156], ["P", 0.6156, 0.6156, 0.6156], ["P", 0.8844, 0.3844, 0.1156], ["P", 0.3844, 0.1156, 0.8844], ["P", 0.1156, 0.8844, 0.3844]]}, "notes_on_the_results": {"doubts": ["In r²SCAN its Fermi surface is small, so a slight shift of its bands or slight doping could change these values greatly.", "It has a gap, or nearly one, in LAK and HSE06, so it may be no metal. A hybrid's coarse mesh can open a false gap."]}, "run_times": ["r²SCAN relaxation of the crystal, with a search for lower electronic states, in our DFT code (12 atoms): 88 s on 32 vCPUs (Intel Xeon).", "r²SCAN Fermi sheets at 295 K, with their orbits in a magnetic field, in our DFT code (12 atoms): 49 s on 16 vCPUs (AMD EPYC).", "r²SCAN Fermi sheets at 0 K, with their orbits in a magnetic field, in our DFT code, 2 runs (12 atoms): 14 to 17 s each on 16 vCPUs (AMD EPYC 9R45, Intel Xeon).", "PBEsol Fermi sheets at 295 K, with their orbits in a magnetic field, in our DFT code (12 atoms): 28 s on 16 vCPUs (AMD EPYC 9R45).", "PBEsol Fermi sheets at 0 K, with their orbits in a magnetic field, in our DFT code (12 atoms): 31 s on 16 vCPUs (Intel Xeon).", "LAK Fermi sheets at 295 K, with their orbits in a magnetic field, in our DFT code (12 atoms): 66 s on 16 vCPUs (AMD EPYC 9755).", "LAK Fermi sheets at 0 K, with their orbits in a magnetic field, in our DFT code (12 atoms): 22 s on 16 vCPUs (Intel Xeon).", "HSE06 Fermi sheets at 295 K, with their orbits in a magnetic field, in our DFT code (12 atoms): 54 s on 16 vCPUs (AMD EPYC).", "HSE06 Fermi sheets at 0 K, with their orbits in a magnetic field, in our DFT code (12 atoms): 79 s on 16 vCPUs (Intel Xeon)."]}